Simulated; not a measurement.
{"formula": "MoS2", "space_group": "P6_3/mmc", "property": "point defect", "of": {"defect": "Ta on Mo's site"}, "method": {"name": "DD-RSH-CAM supercell at one k-point, with the atoms held where r²SCAN+rVV10 left them after a search in PBEsol, and corrected for its size", "program": "VASP 6.6.1, with our DFT code for the band gap and the permittivities, and pydefect 0.10.1 for the correction", "known_error": "Four deep acceptors' levels were 0.4 to 1.2 eV deeper than measured."}, "notes": ["Charges from +1 to −1 were calculated, in a supercell of 54 atoms whose images lie 9.5 Å apart. There, at one mean-value k-point, away from Γ, VASP relaxed ten defect structures with PBEsol, and then, with r²SCAN+rVV10, the best at each charge that the defect held. A relaxation stops, often at its first step in the second functional, once it is predicted to gain under 4 meV more in the first or 8 meV in the second, and that gain is counted. One that runs out of steps may have up to 50 meV left. The size correction (after Kumagai and Oba) uses a static permittivity of 4.2 to 13.5 by axis.", "Where Ta has a partly filled d or f shell, its levels are less sure, since its structures and spins come from semilocal functionals, and a hybrid too can misplace such a shell.", "Each charge's spin was chosen at a k-point that splits degenerate levels, and in PBEsol unless another came close there, so a higher one may be the true one. Only the nearest neighbours are listed, so longer bonds may be left out.", "Spin–orbit coupling is left out, though it is strong in the 5d shell of Ta, so any level or spin that involves that shell is less sure.", "The remaining notes are on the crystal's structure and ground state.", "A crystal with this formula and space group has been made, but this one began from another, predicted structure, and needn't have the same arrangement of atoms.", "The gap in r²SCAN+rVV10 is typically 20 to 30% too narrow, by our tests."], "caution": "Some of these results are doubtful; see the notes after them.", "values": {"host_band_gap_eV": 1.83, "stable_charges": [0, -1], "transition_levels": [{"charges": "0/-1", "above_valence_band_eV": 0.52, "below_conduction_band_eV": 1.31}]}, "structure": {"cell": {"a": 3.171, "c": 13.567}, "sites": [["Mo", "2c", "1/3", "2/3", 0.25], ["S", "4e", 0, 0, 0.1353]], "relaxed_in": "r²SCAN+rVV10", "starting_structure": "a calculated one from the Alexandria database"}, "ground_state": {"method": "r²SCAN+rVV10", "program": "our DFT code", "energy_above_hull_meV_per_atom": 24, "magnetic_order": "none"}, "notes_on_the_results": {"notes": ["The perfect crystal gains by a distortion that a defect or a carrier set off in another calculation, so it is probably unstable at 0 K, and these numbers are for the undistorted form.", "VASP then ran DD-RSH-CAM on three of the defect's structures and on the perfect cell, with the atoms held. Those are the states that were stable in r²SCAN or might become so, with any other spin that lay lowest in PBEsol but that neither of the two could hold, and the hybrid hasn't tested any other charge. The valence-band top is the perfect cell's highest level, moved by r²SCAN's step from its k-point to the true top, and the gap of 1.8 eV is DD-RSH-CAM's by our DFT code. DD-RSH-CAM's share of exact exchange falls from 100% at short range to 10% at long range, which is the inverse of the crystal's electronic permittivity, and is half way between at 0.4 Å. Where a band edge is made of d levels whose shell isn't full, DD-RSH-CAM's gap can be far too wide: by 1 to 3 eV in the monoxides from MnO to NiO (Liu et al., 2020, J. Phys.: Condens. Matter 32, 015502). In our tests it is 0.7 eV too wide in TiO₂, whose shell is empty, and in LiCoO₂, whose cobalt has no moment, it is 6.5 eV where HSE06 gives 4.2.", "A carrier is widely spread in the hybrid. In so small a cell its exchange with itself and the size correction then make its level too deep, so that isn't settled.", "A charge of +1 isn't counted, since its last carriers are probably the band's own, which only so small a cell holds near the defect.", "As the Fermi level rises through the gap, the defect's charge seems to go from +1 to 0, then −1. (+1/0) isn't settled, and came out 0.10 eV above the valence-band top and 1.74 eV below the conduction-band bottom. (0/−1) lies 0.52 eV above the valence-band top and 1.31 eV below the conduction-band bottom.", "Counting from the valence-band top, the study from r²SCAN+rVV10's energies, in HSE06's gap of 1.7 eV, has (0/−1) at 0.46 eV. That puts (0/−1) 1.29 eV below HSE06's conduction-band bottom.", "At a charge of +1, it has 6 S at 2.43 Å, where Mo had 6 S at 2.40 Å. At a charge of 0, with one unpaired electron and 83% of the atoms' spin on seven Mo and one Ta, it has 6 S at 2.44 Å, where Mo had 6 S at 2.40 Å. At a charge of −1, it has 6 S at 2.44 Å, where Mo had 6 S at 2.40 Å.", "At a charge of +1 a carrier has a wide orbital, which in so small a cell gains up to 0.18 eV too much by exchange with itself, so it may be bound that much less.", "The remaining notes are on the crystal's structure and ground state.", "The crystal lies 24 meV per atom above another structure of this formula, a measured one (COD 1531960) in space group P6_3/mmc too but with its atoms arranged differently."]}, "run_times": {"this_property": ["Our DFT code, r²SCAN DFPT permittivity and Born charges with their ground state (6 atoms, 162 k-points, further k-points of its own for the field's response): 18 s on 4 vCPUs (AMD EPYC).", "Our DFT code, RPA@r²SCAN dielectric matrix at one q-point with its ground state (6 atoms, 9 k-points, 1,060 empty bands, 150 eV screening cutoff): 9 s on 16 vCPUs (AMD EPYC).", "Our DFT code, DD-RSH-CAM single point (6 atoms, 162 k-points): 15 s on 16 vCPUs (AMD EPYC).", "Our DFT code, DD-RSH-CAM's screened stand-in single point with band energies (6 atoms, 162 k-points, bands at 1 k-point): 22 s on 16 vCPUs (AMD EPYC).", "Our DFT code, r²SCAN single point, 2 runs (6 atoms): 5 s (98 k-points) and 6 s (432 k-points) on 4 vCPUs (AMD EPYC).", "Our DFT code, r²SCAN single point with band energies, 4 runs (6 atoms): from 4 s (98 k-points, bands at 16 k-points) to 6 s (98 k-points, bands at 67 k-points) on 4 vCPUs (AMD EPYC), summing to 20 s.", "Our DFT code, HSE06 single point with band energies (6 atoms, 162 k-points, bands at 1 k-point): 23 s on 16 vCPUs (AMD EPYC).", "Our DFT code, r²SCAN DFPT Γ-point phonons, permittivity and Born charges with their ground state (6 atoms, 162 k-points, further k-points of its own for the field's response): 35 s on 4 vCPUs (AMD EPYC).", "pydefect, finite-size charge corrections, 12 runs: 2 to 3 s each on 4 vCPUs, summing to 31 s.", "Its runs, timed or not, include those on the perfect crystal, and the semilocal search for the defect's structures."]}}